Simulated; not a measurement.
{"formula": "Ag3Cu3P2S8", "space_group": "P1", "property": "orbital make-up of the electronic states", "method": {"name": "r²SCAN, with Löwdin's projections of the states", "program": "our DFT code", "known_error": "In our tests on 61 crystals, our DFT code and VASP agreed within 0.05 eV on a centre and 1 point on a share nine times in ten, but another choice of orbitals often changes a share by 10 to 60% of itself, and typically moves a centre by 0.1 eV, or by 0.3 for an early metal's d and 0.7 for a metal's p."}, "notes": ["Our DFT code projects the states on free atoms' orbitals, made orthogonal by Löwdin's method, and our own script averages over energy, so counts and shares are approximate.", "A shell's centre is the mean energy of the middle 80% of its filled states, over all its element's atoms, and its marks are the means around their 10% and 90% points. Its count includes its share of the bonds, so a formally empty shell has one too.", "Energies are from the valence-band top, and states are counted down to −12 eV, or −17 for P 3p and S 3p. A shell may have gaps between its marks, so its centre is a mean and needn't be a level. Weight in a distant band can pull a mark far out, and the centre too.", "The shares of the highest filled and the lowest empty state are means over any states that are degenerate with them. Those within 0.3 eV can differ, since a flatter band nearby can outweigh that state.", "The remaining notes are on the crystal's structure and ground state.", "r²SCAN puts Cu's and Ag's filled d levels too high, so such a compound's gap is typically 0.6 to 1.1 eV too narrow, and can close."], "caution": "Some of these results are doubtful; see the notes after them.", "values": {"filled_shells": {"Ag 4d": {"electrons_per_atom": 9.8, "centre_eV": -3.65, "lower_mark_eV": -4.9, "upper_mark_eV": -2.0}, "Cu 3d": {"electrons_per_atom": 9.8, "centre_eV": -1.86, "lower_mark_eV": -3.8, "upper_mark_eV": -0.7}, "P 3p": {"electrons_per_atom": 2.8, "centre_eV": null, "lower_mark_eV": null, "upper_mark_eV": -3.4}, "S 3p": {"electrons_per_atom": 4.7, "centre_eV": -4.1, "lower_mark_eV": -7.2, "upper_mark_eV": -0.9}}, "shares_within_0.3_eV_of_the_valence_band_top_percent": {"S 3p": 48, "Cu 3d": 40, "Ag 4d": 7, "P 3p": 1, "the rest": 4}, "shares_within_0.3_eV_of_the_conduction_band_bottom_percent": {"S 3p": 26, "P 3p": 2, "Cu 3d": 2, "Ag 4d": 1, "the rest": 70}, "shares_of_the_highest_filled_state_percent": {"S 3p": 55, "Cu 3d": 34, "Ag 4d": 9, "the rest": 2}, "shares_of_the_lowest_empty_state_percent": {"S 3p": 17, "Cu 3d": 1, "P 3p": 1, "Ag 4d": 1, "the rest": 81}}, "structure": {"cell": {"a": 6.262, "b": 6.366, "c": 7.704, "alpha": 89.58, "beta": 89.62, "gamma": 89.49}, "sites": [["Ag", "1a", 0, 0, 0], ["Ag", "1a", 0.0078, 0.4742, 0.7402], ["Ag", "1a", 0.4841, 0.2983, 0.4911], ["Cu", "1a", 0.0024, 0.4866, 0.2463], ["Cu", "1a", 0.4876, 0.8574, 0.7514], ["Cu", "1a", 0.494, 0.8417, 0.2469], ["P", "1a", 0.4943, 0.348, 0.002], ["P", "1a", 0.9807, 0.974, 0.4921], ["S", "1a", 0.3131, 0.9353, 0.4969], ["S", "1a", 0.3624, 0.5026, 0.2162], ["S", "1a", 0.4, 0.0325, 1.0014], ["S", "1a", 0.4005, 0.5018, 0.7771], ["S", "1a", 0.8208, 0.3629, 0.0144], ["S", "1a", 0.8521, 0.8472, 0.7161], ["S", "1a", 0.859, 0.8161, 0.2782], ["S", "1a", 0.8899, 0.2847, 0.4754]], "relaxed_in": "r²SCAN", "starting_structure": "a calculated one from the Materials Project"}, "ground_state": {"method": "r²SCAN", "program": "our DFT code", "energy_above_hull_meV_per_atom": 6, "magnetic_order": "none"}, "notes_on_the_results": {"notes": ["Part of P 3p lies far down, among the s bands, which pull its lower mark down to −14.3 eV, and can pull its centre too, which comes out at −8.50 eV, so neither is given as a value.", "The rest of the states lies in shells that aren't named, such as most elements' outer s, or in no orbital, as between the atoms. At the conduction-band bottom it is so large that the named shells are a poor description. Most metals' empty p shells aren't projected on, so their neighbours' counts and shares take in part of that weight."]}, "run_times": {"this_property": ["Our DFT code, r²SCAN single point with density of states (16 atoms, 4×4×4 k-mesh, 648-point k-mesh for the density of states): 2.8 min on 16 vCPUs (Intel Xeon)."]}}